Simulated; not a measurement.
{"formula": "LaOs4Sb12", "space_group": "Im-3", "property": "orbital make-up of the electronic states", "method": {"name": "r²SCAN, with Löwdin's projections of the states", "program": "our DFT code", "known_error": "In our tests on 61 crystals, our DFT code and VASP agreed within 0.05 eV on a centre and 1 point on a share nine times in ten, but another choice of orbitals often changes a share by 10 to 60% of itself, and typically moves a centre by 0.1 eV, or by 0.3 for an early metal's d and 0.7 for a metal's p."}, "notes": ["Our DFT code projects the states on free atoms' orbitals, made orthogonal by Löwdin's method, and our own script averages over energy, so counts and shares are approximate.", "A shell's centre is the mean energy of the middle 80% of its filled states, over all its element's atoms, and its marks are the means around their 10% and 90% points. Its count includes its share of the bonds, so a formally empty shell has one too.", "Energies are from the Fermi level, and states are counted down to −12 eV, or −17 for La 5d, Sb 5s and Sb 5p. A shell may have gaps between its marks, so its centre is a mean and needn't be a level. Weight in a distant band can pull a mark far out, and the centre too.", "Densities of states are of both spins, and are converged to about 5%, except beside narrow peaks and in dips. Those at the Fermi level are averaged over about 0.1 eV, so beside a steep edge they take in its tail.", "The rest of the states lies in shells that aren't named, such as most elements' outer s, or in no orbital, as between the atoms. Most metals' empty p shells aren't projected on, so their neighbours' counts and shares take in part of that weight.", "The d shell of La is wide enough to take in part of the neighbours' states, so its weight in the filled states and at the Fermi level can be too high.", "The f shell of La is empty in the free atom, so its count is mixed in from other states, and its weight in the filled states and at the Fermi level depends much on the projection.", "These states are calculated without spin–orbit coupling, which would split Os 5d and Sb 5p."], "structure": {"cell": {"a": 9.367}, "sites": [["La", "2a", 0, 0, 0], ["Os", "8c", 0.25, 0.25, 0.25], ["Sb", "24g", 0, 0.1571, 0.3404]], "relaxed_in": "r²SCAN", "starting_structure": "a calculated one from the Materials Project"}, "values": {"filled_shells": {"La 5d": {"electrons_per_atom": 2.0, "centre_eV": -2.8, "lower_mark_eV": null, "upper_mark_eV": -0.5}, "La 4f": {"electrons_per_atom": 0.3, "centre_eV": -0.95, "lower_mark_eV": -4.0, "upper_mark_eV": -0.1}, "Os 5d": {"electrons_per_atom": 7.3, "centre_eV": -1.95, "lower_mark_eV": -4.7, "upper_mark_eV": -0.4}, "Sb 5s": {"electrons_per_atom": 1.6, "centre_eV": -9.06, "lower_mark_eV": -11.2, "upper_mark_eV": -4.7}, "Sb 5p": {"electrons_per_atom": 3.2, "centre_eV": -2.84, "lower_mark_eV": -6.6, "upper_mark_eV": -0.5}}, "states_at_the_fermi_level_per_eV_per_atom": 0.58, "mean_states_per_eV_per_atom_in_ranges_from_the_fermi_level": {"−1.5 to 0 eV": 1.03, "−0.3 to 0 eV": 1.16, "0 to 0.3 eV": 0.19, "0 to 1.5 eV": 0.15}, "shares_at_the_fermi_level_percent": {"Sb 5p": 56, "Os 5d": 35, "La 4f": 2, "La 5d": 2, "Sb 5s": 1, "the rest": 5}, "states_at_the_fermi_level_per_eV_per_atom_of_its_element": {"La 5d": 0.15, "La 4f": 0.19, "Os 5d": 0.85, "Sb 5s": 0.012, "Sb 5p": 0.46}}, "ground_state": {"method": "r²SCAN", "program": "our DFT code", "energy_above_hull_meV_per_atom": 0, "magnetic_order": "none"}, "notes_on_the_results": {"notes": ["Part of La 5d lies far down, among the s bands, which pull its lower mark down to −8.9 eV, so that isn't given as a value.", "Within 1.5 eV of the Fermi level the density of states, per eV and atom and averaged over about 0.1 eV, is highest (1.33) at −1.10 eV. Unaveraged, it is under 0.002, as in a gap or a very light band, from about +0.45 to +1.25 eV.", "The remaining notes are on the crystal's structure and ground state.", "The ground state's Fermi level lies about 0.5 eV below a gap of about 0.7 eV, with 1 hole between them for every 17 atoms."]}, "run_times": {"this_property": ["Our DFT code, r²SCAN single point with density of states (17 atoms, 6×6×6 k-mesh, 10×10×10 k-mesh for the density of states): 39 s on 16 vCPUs (AMD EPYC)."]}}